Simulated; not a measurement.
{"formula": "MnTi5(PO4)6", "space_group": "P1", "property": "band gap and magnetic moments under pressure", "method": {"name": "r²SCAN+U (U = 1.7 eV on Mn and 1.4 eV on Ti), from cells of slightly less and more volume with the shape and atoms relaxed, at 0 K", "program": "dft", "known_error": "In our tests of r²SCAN on nine mostly stiff crystals without moments, the gap's dE/d ln V was on average 1.0 eV from the measured one and its dE/dP 7 meV per GPa, though a soft crystal's error per GPa can be many times that, and those tests say nothing of a magnet's slopes."}, "notes": ["The remaining notes are on the crystal's structure and ground state.", "In our tests on oxides, the gap in r²SCAN with a U missed measured ones by 0.5 eV on average, and was about as often too wide as too narrow.", "r²SCAN+U can choose the wrong magnetic order, or give one to a crystal that really has none.", "With a U, an order of the d orbitals can distort a crystal far more than it really does."], "caution": "Some of these results are doubtful; see the notes after them.", "values": {"gap_slope_with_pressure_meV_per_GPa": null, "gap_slope_with_log_volume_eV": null, "least_direct_gap_slope_with_log_volume_eV": null, "log_moment_slope_with_log_volume": null, "hydrostatic_bulk_modulus_GPa": null}, "structure": {"cell": {"a": 8.432, "b": 8.471, "c": 8.476, "alpha": 61.53, "beta": 61.77, "gamma": 61.84}, "sites": [["Mn", "1a", 0, 0, 0], ["Ti", "1a", 0.1437, 0.1498, 0.1458], ["Ti", "1a", 0.2875, 0.2942, 0.2891], ["Ti", "1a", 0.4992, 0.5031, 0.5007], ["Ti", "1a", 0.6453, 0.6511, 0.6465], ["Ti", "1a", 0.7903, 0.7955, 0.7912], ["P", "1a", 0.1001, 0.6939, 0.3986], ["P", "1a", 0.1966, 0.6033, 0.8949], ["P", "1a", 0.3967, 0.1041, 0.6922], ["P", "1a", 0.5967, 0.8992, 0.195], ["P", "1a", 0.6914, 0.4024, 0.1026], ["P", "1a", 0.8945, 0.2003, 0.5991], ["O", "1a", 0.0319, 0.6636, 0.8245], ["O", "1a", 0.0495, 0.205, 0.4013], ["O", "1a", 0.106, 0.8878, 0.2471], ["O", "1a", 0.1309, 0.543, 0.3298], ["O", "1a", 0.18, 0.7478, 0.9589], ["O", "1a", 0.1968, 0.4067, 0.0515], ["O", "1a", 0.2474, 0.1048, 0.8875], ["O", "1a", 0.2545, 0.6259, 0.4847], ["O", "1a", 0.3278, 0.1372, 0.5399], ["O", "1a", 0.3934, 0.5714, 0.7372], ["O", "1a", 0.3986, 0.0553, 0.1966], ["O", "1a", 0.4814, 0.259, 0.6268], ["O", "1a", 0.5411, 0.3314, 0.1337], ["O", "1a", 0.553, 0.9065, 0.7154], ["O", "1a", 0.5641, 0.7417, 0.3909], ["O", "1a", 0.6243, 0.4859, 0.2573], ["O", "1a", 0.6551, 0.831, 0.0306], ["O", "1a", 0.7172, 0.5574, 0.905], ["O", "1a", 0.7371, 0.3973, 0.5678], ["O", "1a", 0.7425, 0.9644, 0.1765], ["O", "1a", 0.8244, 0.0367, 0.6554], ["O", "1a", 0.8877, 0.2528, 0.1081], ["O", "1a", 0.9019, 0.7182, 0.5542], ["O", "1a", 0.959, 0.179, 0.746]], "relaxed_in": "r²SCAN+U (U = 1.7 eV on Mn and 1.4 eV on Ti)", "starting_structure": "a calculated one from the Materials Project"}, "ground_state": {"method": "r²SCAN+U", "program": "dft", "energy_above_hull_meV_per_atom": 56, "band_gap_eV": 0.88, "magnetic_order": "antiferromagnetic"}, "notes_on_the_results": {"notes": ["Under pressure the cell has a strain that costs next to nothing, so no slope is given.", "Its elastic constants didn't settle whether the structure is mechanically stable, and these results are for it with its symmetry kept.", "The remaining notes are on the crystal's structure and ground state.", "The crystal's structure is within 0.1 Å of space group R3.", "The crystal's relaxation began in space group R3 with 36 atoms in the primitive cell, and didn't keep that symmetry."]}, "run_times": {"this_property": ["r²SCAN+U relaxation in a fixed cell, 7 runs (72 atoms, 60 k-points, spin-polarised): from 5.2 min (1 step) to 86 min (29 steps) on 16 vCPUs, summing to 5.3 h."]}}